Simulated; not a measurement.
{"what": "Modifying a surface, as before an etch: 2 N replaced by 3 O, on a rearranged form of bare β-Si₃N₄(0001)", "coverage": "2 exchanges in the cell, which is 1.3 per nm², or 2/3 for each (1×1) cell of the unreconstructed face", "series": "The coverage changes, through 1, 2, 3, 4, 6 and 8 in the cell.", "method": "Plane-wave PAW DFT in our DFT code, with a smooth cutoff centred on 570 eV, a Γ-centred 2×2 mesh, a dipole correction, and Gaussian smearing of 0.02 eV, extrapolated to zero. Slabs and gases were relaxed in r²SCAN+rVV10. RPBE, rev-vdW-DF2 and HSE06 are single points on the r²SCAN+rVV10 structures and lattice, and of those only rev-vdW-DF2 has dispersion. The cell keeps the untreated lattice, so a modified layer can be strained. Energies have no zero-point, thermal or spin–orbit terms, and none is a barrier. Each slab's energy had a search for lower electronic states, spin-polarised ones included (a lighter one in HSE06). Each gas is the lowest of a few shapes, in each functional's own lowest spin, which needn't be the measured ground state.", "starting_surface": "H₁₈N₆₀Si₄₅, over 149.9 Å². The slab was cut from the bulk crystal, with five atomic planes. Its lowest layers are held at the bulk's places, and their cut bonds are capped with H. Its top was annealed with the learned potential PET-MAD-S 1.6, and r²SCAN+rVV10 then chose among several forms. This is the cleaved face, whose threefold Si and twofold N atoms have states in the gap. The crystal's own narrow channels run straight through the slab, to its held back. All that, and any count in its name, describes the surface as it was first made. A further search with nothing added, on learned potentials and then in DFT, found a rearranged form, which is the start here. Its energy against the first, in eV a cell, is -1.51 in r²SCAN+rVV10, -1.93 in RPBE and -1.71 in rev-vdW-DF2. Back bonds broken: 3 Si–N. New ones: 9 Si–N. Pairs of tetrahedra that share an edge, which may be unusually reactive: 9, against 0 at first. Atoms other than H, N, O, S and halogens that lie over 1.2 Å from the first places that they best match: 3 Si (up to 2.2 Å). A real surface needn't have this form.", "search": "Basin hopping with short anneals, on the learned potentials PET-MAD-XS and PET-MAD-S (1.6), which have no spin, tried 6,049 structures, with the added atoms on the surface, in its bonds and beneath it. From the lowest, 200 more were tried on another learned potential. The lowest from a search that began on the surface as it was first made was a start and a candidate too. The lowest structures at a neighbouring coverage (after a further search) were also tried here, first on a learned potential. The structure shown was missed by this coverage's own search, and found by a further search from a neighbouring coverage's lowest. The surface's own atoms could move, but none was added or lost beyond the exchange, which fixes only the net composition. A structure didn't count if a molecule had come off, if two like added atoms had bonded, if one lay among the held atoms, or if it stood over 6 Å above the starting top. DFT calculated 24 of them and relaxed 11, with PET-MAD-S choosing the optimiser's steps. The lowest in this cell needn't be the real surface's form, nor one that it can reach.", "known_errors": "This surface's values haven't been checked against measurements. On elemental metals, r²SCAN+rVV10 overbound 14 measured adatoms by a mean 12% of their bonds (0.41 eV), and RPBE erred by 5%. Against nine measured enthalpies of reactions among main-group gases, the bare electronic energies were off by a mean 2% (0.16 eV) in r²SCAN+rVV10, 8% in RPBE, 5% in rev-vdW-DF2 and 2% in HSE06. Against four of tungsten's fluorides, which also lack spin–orbit coupling, r²SCAN+rVV10 overbound by a mean 7% (0.9 eV). Removal energies haven't been checked against measurements, and aren't etch rates. They can jump by several eV between coverages, with how well the hole heals. Of about 1,600 whose remaining atoms another calculation also reached, a fifth were over 10% lower with the rest in its lowest known form. RPBE's removal energies can be far below the others'. In one test each on Si, TiN and HfO₂, relaxing the slabs in RPBE at its own volume raised them by 1, 5 and 19% (up to 0.65 eV), which closed under a fifth of that difference. A second search, twice as hard and from another seed, ended over 0.05 eV a cell above or below the first in 3 of 78 plain overlayers, and in 33 of 76 rebuilt layers. Those 33 differed by a median 3% of the mean reaction energy (0.04 eV), and four by over 10%. On the same structures and one k-point, VASP differed from our DFT code by a mean 0.7% in both 173 reaction energies (0.01 eV) and 100 removal energies (0.03 eV). Lower structures can still have been missed. A rebuilt layer's shift of levels depends on the structure that its search ended in, which all the methods share. In 76 such layers a second search moved it by a mean 22% (0.24 eV) in r²SCAN+rVV10, and by up to 2 eV, with a change of sign. It moved 78 plain overlayers' shifts by a mean 4%, and seven of those by 0.05 to 0.5 eV.", "lowest_structure_in_r²SCAN+rVV10": "Back bonds broken in the cell, besides those of the atoms that were exchanged: 8. Added atoms that lie beneath a neighbour: 0. Atoms other than H, N, O, S and halogens that lie over 1.2 Å from the starting places that they best match: 6 Si (up to 2.6 Å). New bonds among the surface's own atoms: 8 Si–N. These changes count from the rearranged start. Of the back bonds of the surface as it was first made it breaks fewer (6), so some may only undo that rearrangement.", "reaction_energies_eV (negative is downhill)": [{"reaction": "2 N(surface) + 3 H₂O(g) → 3 O(surface) + 2 NH₃(g)", "mean_from_the_starting_surface": {"r²SCAN+rVV10": -6.1, "RPBE": -5.08, "rev-vdW-DF2": -5.44, "HSE06": -5.83}, "methods_on_its_sign": "they agree"}, {"reaction": "2 N(surface) + 3/2 O₂(g) → 3 O(surface) + N₂(g)", "mean_from_the_starting_surface": {"r²SCAN+rVV10": -11.56, "RPBE": -10.55, "rev-vdW-DF2": -11.03, "HSE06": -11.46}, "methods_on_its_sign": "they agree"}], "the_modified_layer": {"about": "All in r²SCAN+rVV10, as means over each group. For the surface's own atoms, two numbers are the values before and after the modification. Bonds are judged by distance. A back bond joins two of the starting surface's atoms, other than H and terminal groups, and counts as broken once it's 25% longer or another atom has gone into it. ICOHP (more negative for a stronger covalent bond, and not a bond energy) and the bond order ICOBI come from our DFT code's own, still provisional projection, and compare only between bonds of the same elements. Bader's charges are left out where their basins are in doubt. Löwdin's depend on the projection, and show only trends.", "added_atoms": [{"atoms": "6 O, bonded to 2 Si", "height_over_those_Å": 0.77, "Bader_charge_e": -1.67, "Löwdin_charge_e": -0.79, "O–Si": {"length_Å": 1.646, "ICOHP_eV": -8.59, "ICOBI": 0.75}}], "lowest_and_highest_added_atom_over_the_starting_top_Å": [-2.1, 0.81], "mean_distance_to_the_nearest_like_added_atom_Å": {"O": 3.24}, "the_surface's_atoms": [{"atoms": "7 Si, bonded to 1 O of the added atoms", "rise_Å": 0.08, "Bader_charge_e": [3.14, 3.23], "change_of_Löwdin_charge_e": 0.1, "back_bonds_an_atom": {"before": 3.9, "kept": 2.7, "broken": 0.6, "lost_in_the_exchange": 0.6, "new": {"N": 0.3}}, "kept_back_bonds": {"to": "N", "length_Å": [1.756, 1.734], "ICOHP_eV": [-7.83, -8.08], "ICOBI": [0.802, 0.787]}}, {"atoms": "1 Si, bonded to 2 O of the added atoms", "rise_Å": 0.43, "Bader_charge_e": [3.14, 3.25], "change_of_Löwdin_charge_e": 0.2, "back_bonds_an_atom": {"before": 4.0, "kept": 2.0, "lost_in_the_exchange": 2.0}, "kept_back_bonds": {"to": "N", "length_Å": [1.742, 1.766], "ICOHP_eV": [-7.45, -7.64], "ICOBI": [0.722, 0.767]}}, {"atoms": "1 Si, bonded to 3 O of the added atoms", "rise_Å": 0.19, "Bader_charge_e": [3.05, 3.29], "change_of_Löwdin_charge_e": 0.25, "back_bonds_an_atom": {"before": 3.0, "kept": 0.0, "broken": 1.0, "lost_in_the_exchange": 2.0, "new": {"N": 1.0}}}], "broken_back_bonds_in_the_cell": 8}, "levels_eV": {"about": "The edges are the highest filled and lowest empty levels on the mesh, from the vacuum over the top face. The whole slab's are often states of its untreated back, so the upper half's take only levels with a third or more of their weight above about the starting slab's middle, and can jump by 1 eV or more as a level crosses that share. They are a thin slab's, which may be surface states, and aren't the bulk's ionisation energy or electron affinity.", "edges": {"r²SCAN+rVV10": {"before": {"whole_slab": [-6.38, -3.11], "upper_half": [-6.38, -3.11]}, "after": {"whole_slab": [-6.15, -3.36], "upper_half": [-6.15, -3.36]}}, "HSE06": {"before": {"whole_slab": [-6.97, -2.82], "upper_half": [-6.97, -2.82]}, "after": {"whole_slab": [-6.77, -3.1], "upper_half": [-6.77, -3.1]}}}, "rise_of_the_vacuum_level_over_the_held_atoms'_potential": {"r²SCAN+rVV10": 0.26, "RPBE": 0.25, "rev-vdW-DF2": 0.25, "HSE06": 0.28}}, "other_structures": {"others_that_r²SCAN+rVV10_relaxed_to_within_0.01_to_0.2_eV_a_cell": 0, "some_with_other_sites_or_bonds (which needn't be the next lowest)": [{"r²SCAN+rVV10_energy_above_this_one_eV_a_cell": 1.53, "added_atoms": "6 O bonded to 2 Si. Broken bonds of the surface's own: 7. New ones: 4."}, {"r²SCAN+rVV10_energy_above_this_one_eV_a_cell": 1.68, "added_atoms": "6 O bonded to 2 Si. Broken bonds of the surface's own: 3. New ones: 2."}, {"r²SCAN+rVV10_energy_above_this_one_eV_a_cell": 2.43, "added_atoms": "6 O bonded to 2 Si. Broken bonds of the surface's own: 0."}]}, "structure": {"about": "Relaxed in r²SCAN+rVV10, in Cartesian Å, and without its 39 deepest atoms.", "cell": [[13.158, 0.0, 0.0], [-6.579, 11.395, 0.0], [0.0, 0.0, 27.0]], "added": ["O 4.20 4.53 10.30", "O 10.84 1.05 10.16", "O 2.69 2.41 9.69", "O 2.91 6.59 8.94", "O 5.70 6.28 8.90", "O 8.50 5.02 7.39"], "others": ["N -4.55 8.45 9.44", "N 8.20 0.23 9.44", "Si 4.09 3.21 9.32", "Si 9.59 1.18 9.11", "N 5.43 2.15 9.10", "N -0.42 9.77 9.07", "Si 4.21 5.57 9.03", "Si 7.56 9.64 8.98", "Si 11.95 0.69 8.97", "N 5.85 10.40 8.94", "N -4.76 11.14 8.94", "N -2.37 6.39 8.94", "Si 7.14 1.66 8.90", "N 8.61 2.60 8.89", "Si 1.12 10.10 8.86", "Si 1.60 1.50 8.86", "Si -3.18 7.80 8.81", "N -0.06 1.98 8.81", "N 4.10 4.31 7.88", "N 10.91 3.82 7.76", "N 10.69 0.83 7.76", "Si -1.67 5.52 7.71", "N 1.99 9.12 7.70", "Si -1.24 9.88 7.63", "Si 2.78 7.56 7.61", "Si -0.65 3.21 7.59", "Si 9.23 3.56 7.58", "Si 5.23 9.53 7.55", "N -2.18 11.33 7.55", "Si 5.88 7.13 7.52", "N 0.00 4.87 7.51", "N -2.44 8.69 7.49", "N 4.42 8.02 7.48", "N 6.81 8.70 7.47", "Si 5.12 1.46 7.46", "Si -3.86 11.24 7.45", "N 6.78 1.20 7.32", "N 2.25 1.49 7.29", "N 2.16 6.67 6.21", "Si 3.87 3.97 6.19", "Si 1.09 5.21 6.18", "N 6.37 6.25 6.13", "Si 10.46 0.26 6.13", "N -0.24 9.88 6.12", "N 8.78 7.50 6.12", "Si 1.47 9.79 6.11", "Si 8.10 5.93 6.10", "N -1.96 6.22 6.10", "N -0.19 2.42 6.09", "N 4.63 2.42 6.09", "N -4.46 10.35 6.08", "N 8.81 2.74 6.08", "Si -2.66 7.77 6.07", "N 4.78 10.20 6.06", "N 2.20 11.35 6.05", "N 2.16 3.88 6.05", "Si 7.80 8.89 6.03", "Si 7.79 1.35 6.01", "Si 1.54 2.29 6.01", "Si 5.06 1.59 4.65", "Si 5.06 9.19 4.65", "Si -1.52 5.39 4.65", "Si -3.91 11.18 4.65", "Si 2.67 7.38 4.65", "Si 9.25 3.59 4.65", "Si -1.15 10.02 4.65", "Si 5.43 6.22 4.65", "Si -1.15 2.42 4.65", "N 4.39 0.00 4.65", "N 4.39 7.60 4.65", "N -2.19 3.80 4.65", "N 0.20 5.20 4.65", "N 6.78 1.41 4.65", "N 6.78 9.00 4.65", "N 1.97 1.37 4.65", "N 1.97 8.97 4.65", "N 8.55 5.17 4.65", "N 4.41 4.82 4.65", "N 10.98 1.02 4.65", "N -2.17 8.62 4.65"]}, "run_times": ["r²SCAN+rVV10 relaxation of the starting surface in our DFT code, with other functionals' single points, 2 runs (123 atoms): 472 to 1,099 s each on 16 vCPUs (AMD EPYC, Intel Xeon).", "r²SCAN+rVV10 relaxations of a gas in our DFT code, with other functionals' single points, 4 runs (2 to 4 atoms): 56 to 800 s each on 8 vCPUs (AMD EPYC).", "relaxations with the treatment undone, on the learned potential PET-MAD-S (1.6): 179 s on 16 vCPUs (AMD EPYC 9755).", "HSE06 single points in our DFT code, from r²SCAN+rVV10's states, 2 runs (123 to 125 atoms): 32 to 36 s each on one H100.", "basin hopping on the learned potentials PET-MAD-XS and PET-MAD-S (1.6), 6 runs (125 atoms): 1,376 to 1,855 s each on 16 vCPUs (AMD EPYC, Intel Xeon).", "random changes to structures, with no calculation: 10 s on 4 vCPUs (AMD EPYC).", "relaxations with a learned potential, and not DFT, 4 runs (125 atoms): 3 to 12 s each on one shared H100.", "r²SCAN+rVV10 relaxations of a coverage's candidates in our DFT code, with other functionals' single points, 3 runs (125 atoms): 824 to 2,149 s each on 16 vCPUs (AMD EPYC, Intel Xeon, Intel Xeon 6975P-C)."]}